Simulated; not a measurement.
{"formula": "Rb3Nb6SBr17", "space_group": "C2/c", "property": "Bader charges", "method": {"name": "r²SCAN+rVV10, with Bader's analysis of the density", "program": "our DFT code", "known_error": "In our tests on over 100 crystals, our DFT code's and VASP's mean charges of an element differed by 0.01 e in the median, and by about 0.3 e at most, in perchlorates, where our DFT code's match a calculation with all the electrons."}, "notes": ["Sites are numbered by element in the order of the structure's list, and are given only where an element's atoms differ by 0.05 e or more.", "A Bader charge is not an oxidation state: in a salt it's usually smaller, and in an alloy it also counts how the atoms share the space.", "Our own script averages the atoms' charges, and gives any maximum of the density on a bond between two like atoms of a non-metal or metalloid to those atoms."], "caution": "The crystal's structure or ground state is in some doubt; see the notes after the results.", "structure": {"cell": {"a": 17.019, "b": 18.803, "c": 9.395, "beta": 90.63}, "sites": [["Rb", "4e", 0, 0.0477, 0.25], ["Rb", "8f", 0.2201, 0.4461, 0.1667], ["Nb", "8f", 0.0173, 0.3206, 0.5176], ["Nb", "8f", 0.0739, 0.187, 0.6403], ["Nb", "8f", 0.129, 0.3236, 0.759], ["S", "4e", 0, 0.7228, 0.25], ["Br", "4e", 0, 0.3852, 0.25], ["Br", "8f", 0.0611, 0.4356, 0.8901], ["Br", "8f", 0.0663, 0.1213, 0.8961], ["Br", "8f", 0.0811, 0.2182, 0.3737], ["Br", "8f", 0.1301, 0.2756, 0.0269], ["Br", "8f", 0.1322, 0.0587, 0.5553], ["Br", "8f", 0.1485, 0.3914, 0.5189], ["Br", "8f", 0.2198, 0.2208, 0.6808], ["Br", "8f", 0.2368, 0.1088, 0.1687]], "relaxed_in": "r²SCAN+rVV10", "starting_structure": "a measured one from the Crystallography Open Database"}, "values": {"mean_charges_e": {"Rb": 0.87, "Nb": 1.5, "S": -1.41, "Br": -0.6}, "charges_of_unlike_sites_e": {"Br1": -0.65, "Br2": -0.59, "Br3": -0.61, "Br4": -0.54, "Br5": -0.56, "Br6": -0.7, "Br7": -0.57, "Br8": -0.54, "Br9": -0.68}, "mean_basin_volumes_Å3": {"Rb": 29.0, "Nb": 14.0, "S": 15.5, "Br": 33.3}}, "ground_state": {"method": "r²SCAN+rVV10", "program": "our DFT code", "energy_above_hull_meV_per_atom": 0, "magnetic_order": "none"}, "notes_on_the_results": {"notes": ["The remaining notes are on the crystal's structure and ground state.", "At its size, the gap in r²SCAN+rVV10 is typically 20 to 40% too narrow, by our tests, and can be under half the real one."]}, "run_times": {"this_property": ["Our DFT code, r²SCAN+rVV10 single point with Bader charges (54 atoms, 30 k-points): 87 s on 16 vCPUs (AMD EPYC)."]}}